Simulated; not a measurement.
{"formula": "NdOsO4", "space_group": "Pna2_1", "property": "Mössbauer parameters", "of": {"nucleus": "189Os"}, "method": {"name": "r²SCAN", "program": "our DFT code", "known_error": "These runs use our DFT code's usual PAW data, as the ground state did."}, "notes": ["The parameters are for atoms at rest. Velocities are for the γ ray of 36.2 keV. The coupling is eQVzz, for the ground level's tabulated quadrupole moment Q of +860 mb (Stone, IAEA, INDC(NDS)-0833, 2021). A site's number counts its element's sites in the structure's order.", "The hyperfine field rests on the calculated magnetic order, leaves out its orbital and dipolar parts, which can be as large, and isn't given as a value. It has hardly been tested at this nucleus, and may be several times off.", "The isomer shift is against a source of ¹⁸⁹Ir, from the density at the nucleus by a straight line that is fitted to the measured shifts of 5 sites. So few sites, none of them in an alloy, make the known error itself unsure, and three of them are complex ions, which we calculated in salts of our own choice. We haven't compared this nucleus's calculated couplings with measured ones. Any hyperfine field from the 4f moments of Nd is left out.", "Spin–orbit coupling is left out, which can move the gradients at and beside Os. In our tests it moved some heavy elements' by next to nothing, and Bi's in Bi₂Se₃ by over half.", "The gradients are those of the magnetic state, whose order, uneven filling of the orbitals or slight distortion can give a site a gradient or an asymmetry that the structure's symmetry forbids.", "The gradient at Os depends on how its open d shell is filled, which spin–orbit coupling, left out here, can change. In our tests on four salts of Fe with nearly degenerate d orbitals, the splittings were mostly 1.6 to 3 times too large.", "The remaining notes are on the crystal's structure and ground state.", "Nd is calculated as trivalent, with its 4f electrons held in the core, so their moment and levels are left out. Its PAW file is pslibrary's, regenerated with an added f projector that was set by agreement with VASP.", "With spin–orbit coupling a gap in r²SCAN is usually too narrow, so it needn't be nearer the real one than the gap without.", "The ground state's values with spin–orbit coupling are our DFT code's without it, plus the changes that VASP finds in r²SCAN, since our DFT code can't add it with our PAW files that hold 4f electrons in the core.", "The magnetic orders were compared without spin–orbit coupling, which is strong on Os, and can change which is lowest.", "r²SCAN can choose the wrong magnetic order, or give one to a crystal that really has none."], "caution": "The crystal's structure or ground state is in some doubt; see the notes after the results.", "structure": {"cell": {"a": 14.919, "b": 7.559, "c": 5.493}, "sites": [["Nd", "4a", 0.0619, 0.123, 0], ["Nd", "4a", 0.0992, 0.6197, 0.0608], ["Os", "4a", 0.1655, 0.3732, 0.5656], ["Os", "4a", 0.1686, 0.8736, 0.5718], ["O", "4a", 0.0517, 0.3993, 0.7516], ["O", "4a", 0.0597, 0.8445, 0.7687], ["O", "4a", 0.0841, 0.8968, 0.2949], ["O", "4a", 0.1041, 0.3417, 0.2701], ["O", "4a", 0.1612, 0.1237, 0.6497], ["O", "4a", 0.1681, 0.6241, 0.479], ["O", "4a", 0.2219, 0.8268, 0.8931], ["O", "4a", 0.2266, 0.4215, 0.8762]], "relaxed_in": "r²SCAN", "starting_structure": "a measured one from the Crystallography Open Database"}, "values": {"sites": {"Os1": {"isomer_shift_mm_per_s": -0.03, "quadrupole_coupling_mm_per_s": -8.96, "Vzz_1e21_V_per_m2": -12.6, "asymmetry": 0.59, "Vzz_axis": "towards a neighbouring O", "contact_hyperfine_field_T": null}, "Os2": {"isomer_shift_mm_per_s": 0.09, "quadrupole_coupling_mm_per_s": -6.73, "Vzz_1e21_V_per_m2": -9.45, "asymmetry": 0.29, "Vzz_axis": "at 15° to its shortest bond (to O)", "contact_hyperfine_field_T": null}}, "mean_isomer_shift_mm_per_s": 0.03}, "ground_state": {"method": "r²SCAN", "program": "our DFT code", "energy_above_hull_meV_per_atom": 0, "magnetic_order_without_4f_moments": "ferrimagnetic"}, "notes_on_the_results": {"notes": ["At Os1 the calculation gives a contact hyperfine field of size 104.8 T.", "At Os2 the calculation gives a contact hyperfine field of size 102.2 T.", "By Löwdin's projections in our DFT code, Os1's d orbitals hold 5.73 electrons, and dxy + dx²−y² − (dxz + dyz)/2 − dz² is 0.00, with z along the axis of Vzz; Os2's d orbitals hold 5.74 electrons, and dxy + dx²−y² − (dxz + dyz)/2 − dz² is 0.00, with z along the axis of Vzz. These counts move charge from anions to cations, so they compare only between sites with like neighbours, and to about 0.03 electron. A positive imbalance makes Vzz more positive, but uneven p orbitals, which aren't counted, often outweigh it.", "The remaining notes are on the crystal's structure and ground state.", "The ground state's band edges weren't searched for again with spin–orbit coupling, so its gap with that may be too wide.", "Without a U, the gap in r²SCAN of a compound with moments on an open d shell can be several times too narrow."]}, "run_times": {"this_property": ["Our DFT code, r²SCAN single point with electric field gradients (48 atoms, 64 k-points, spin-polarised): 4.6 min on 16 vCPUs (Intel Xeon).", "Our DFT code, r²SCAN single point (48 atoms, 64 k-points, spin-polarised): 2.9 min on 16 vCPUs (AMD EPYC).", "Together these used 2.0 vCPU-hours."]}}